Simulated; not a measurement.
{"formula": "GaSnSe3", "space_group": "Cmc2_1", "property": "orbital make-up of the electronic states", "method": {"name": "r²SCAN+rVV10, with Löwdin's projections of the states", "program": "our DFT code", "known_error": "In our tests on 61 crystals, our DFT code and VASP agreed within 0.05 eV on a centre and 1 point on a share nine times in ten, but another choice of orbitals often changes a share by 10 to 60% of itself, and typically moves a centre by 0.1 eV, or by 0.3 for an early metal's d and 0.7 for a metal's p."}, "notes": ["Our DFT code projects the states on free atoms' orbitals, made orthogonal by Löwdin's method, and our own script averages over energy, so counts and shares are approximate.", "A shell's centre is the mean energy of the middle 80% of its filled states, over all its element's atoms, and its marks are the means around their 10% and 90% points. Its count includes its share of the bonds, so a formally empty shell has one too.", "Energies are from the Fermi level, and states are counted down to −17 eV. A shell may have gaps between its marks, so its centre is a mean and needn't be a level. Weight in a distant band can pull a mark far out, and the centre too.", "Densities of states are of both spins, and are converged to about 5%, except beside narrow peaks and in dips. Those at the Fermi level are averaged over about 0.1 eV, so beside a steep edge they take in its tail.", "The rest of the states lies in shells that aren't named, such as most elements' outer s, or in no orbital, as between the atoms.", "These states are calculated without spin–orbit coupling, which would split Se 4p and Sn 5p."], "structure": {"cell": {"a": 3.882, "b": 20.573, "c": 6.619}, "sites": [["Ga", "4a", 0, 0.1198, 0], ["Sn", "4a", 0, 0.3365, 0.0608], ["Se", "4a", 0, 0.0956, 0.352], ["Se", "4a", 0, 0.2239, 0.8227], ["Se", "4a", 0, 0.4362, 0.3524]], "relaxed_in": "r²SCAN+rVV10", "starting_structure": "a calculated one from the Alexandria database"}, "values": {"filled_shells": {"Ga 4s": {"electrons_per_atom": 1.0, "centre_eV": -7.84, "lower_mark_eV": -14.2, "upper_mark_eV": -5.2}, "Ga 4p": {"electrons_per_atom": 1.7, "centre_eV": null, "lower_mark_eV": null, "upper_mark_eV": -2.4}, "Sn 5s": {"electrons_per_atom": 1.6, "centre_eV": -6.57, "lower_mark_eV": -10.8, "upper_mark_eV": -0.3}, "Sn 5p": {"electrons_per_atom": 1.9, "centre_eV": null, "lower_mark_eV": null, "upper_mark_eV": -2.3}, "Se 4p": {"electrons_per_atom": 4.4, "centre_eV": -3.19, "lower_mark_eV": -6.4, "upper_mark_eV": -1.4}}, "states_at_the_fermi_level_per_eV_per_atom": 0.25, "mean_states_per_eV_per_atom_in_ranges_from_the_fermi_level": {"−1.5 to 0 eV": 0.21, "−0.3 to 0 eV": 0.4, "0 to 0.3 eV": 0.22, "0 to 1.5 eV": 0.13}, "shares_at_the_fermi_level_percent": {"Se 4p": 59, "Sn 5s": 28, "Sn 5p": 5, "Ga 4p": 3, "the rest": 5}, "states_at_the_fermi_level_per_eV_per_atom_of_its_element": {"Ga 4s": 0.005, "Ga 4p": 0.034, "Sn 5s": 0.35, "Sn 5p": 0.062, "Se 4p": 0.25}}, "ground_state": {"method": "r²SCAN+rVV10", "program": "our DFT code", "energy_above_hull_meV_per_atom": 66, "magnetic_order": "none"}, "notes_on_the_results": {"notes": ["Part of Ga 4p lies far down, among the s bands, which pull its lower mark down to −13.7 eV, and can pull its centre too, which comes out at −6.41 eV, so neither is given as a value.", "Part of Sn 5p lies far down, among the s bands, which pull its lower mark down to −13.6 eV, and can pull its centre too, which comes out at −5.26 eV, so neither is given as a value.", "Within 1.5 eV of the Fermi level the density of states, per eV and atom and averaged over about 0.1 eV, is highest (0.50) at −0.25 eV. It stays above half of that from −0.47 to +0.03 eV. Unaveraged, it is under 0.002, as in a gap or a very light band, from about +0.92 to +1.42 eV."]}, "run_times": {"this_property": ["Our DFT code, r²SCAN+rVV10 single point with density of states (10 atoms, 486 k-points, 2,890-point k-mesh for the density of states): 2.1 min on 16 vCPUs (AMD EPYC)."]}}